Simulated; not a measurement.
{"property": "adsorption energy", "adsorbate": "AcOH", "adsorbate_name": "acetic acid", "adsorbate_formula": "C2H4O2", "surface": "bare rutile TiO₂(110)", "series": ["Adsorption of AcOH on the bare (110) faces of rutile oxides, changing the metal", "Adsorption of AcOH on bare TiO₂ and SrTiO₃, changing the form and face", "Adsorption of AcOH on rutile TiO₂(110), changing how the surface is ended"], "definition": "The energy of the slab with one adsorbate, less those of the relaxed clean slab and the free adsorbate, so that a negative one means binding. It has no zero-point, thermal or spin–orbit term.", "method": "Plane-wave PAW DFT, with a dipole correction and Gaussian smearing of 0.01 eV, extrapolated to none. r²SCAN+rVV10 relaxed the slabs at a cutoff of 570 eV with a shifted 2×2 mesh. rev-vdW-DF2, RPBE-D3, HSE06-D3 and ωB97M-V are self-consistent single points on those structures, at 510 eV (570 for ωB97M-V). D3 is the dftd3 library's, with zero damping for RPBE and Becke–Johnson damping for HSE06. The free adsorbate is in a box, at Γ. The DFT code's cutoffs are the middle of a smooth edge, and its single points have its search for lower electronic states. The slab's runs have no spin, and that with the adsorbate was tested for a magnetic state.", "slab": "The slab was cut from the bulk crystal, with 3 trilayers, of which the lowest is held. Its back has split water, which stands in for the crystal below. Its cell has 78 O, 12 H and 36 Ti, and one adsorbate on one side, which is 0.87 per nm².", "search": "The learned potential PET-MAD with D3 and another learned potential proposed poses from 240 starts and 48 further moves. DFT took a few steps in 12 trials, and went on to relax 6. The search was for the whole molecule, and didn't look for its reactions, whose products may lie much lower. Starts were put in contact, so a barrier may lie between the gas and a structure here.", "known_errors": "Against 25 measured energies of small molecules on bare MgO, TiO₂ and ZnO, r²SCAN+rVV10 passed our check. It missed them by 0.12 eV on average (20% of their mean), always binding too strongly, and changes between like cases by 0.08 eV (23%). The other methods' errors in the energies were 9% in rev-vdW-DF2, 17% in RPBE-D3, 24% in HSE06-D3 and 19% in ωB97M-V. In 76 adsorptions of molecules on silicon and, less often, its oxide and nitride, mostly weak ones, the mean differences from our values corrected to CCSD(T) were 8% (0.05 eV) for r²SCAN+rVV10, 10% for rev-vdW-DF2, 12% for ωB97M-V, 15% for RPBE-D3 and 17% for HSE06-D3. In 70 random cases, two searches that were at least as thorough as this one differed by over 0.05 eV in five (by up to 1.2 eV, or about 50%), and in a sixth only one of them found a minimum with the molecule whole. So a lower structure is missed in a few per cent or more. In 25 cases, 1.3 to 2 times the area moved the energy by 0.02 eV on average (1%), and 0.19 at most. In 27 cases on nine crystalline faces, a slab half as thick again moved it by 0.01 eV on average (1%) and 0.08 at most, but on rutile TiO₂(110) the thickness moved it by up to 0.3 eV (12%).", "notes": ["Binding on this face swings with the number of layers. On the bare slab, split water is bound about 0.1 eV (8%) more strongly than the mean for six and seven layers, and NH₃ within 2% of it. The slab's highest filled level lies in its lower half, about 0.3 eV inside the upper half's gap."], "adsorption_energy_eV": {"r²SCAN+rVV10": -1.56, "rev-vdW-DF2": -1.36, "RPBE-D3": -1.13, "HSE06-D3": -1.55, "ωB97M-V": -1.5}, "agreement": "The 5 functionals agree on the sign. They span 0.43 eV, or 28% of r²SCAN+rVV10's value.", "lower_product_from_another_start": {"about": "So in r²SCAN+rVV10 the whole adsorbate is at best metastable. The barrier to this wasn't calculated and may be high, and other products may lie lower.", "binding": "It is split into C2H3O2 (bonded to the surface's Ti) and H (bonded to the surface's O). Within the adsorbate 1 O–H bond opened.", "energy_from_the_same_zero_eV": {"r²SCAN+rVV10": -2.32, "rev-vdW-DF2": -1.99, "RPBE-D3": -1.64, "HSE06-D3": -2.29, "ωB97M-V": -2.37}}, "log10_of_the_desorption_rate_per_s": {"about": "Only an estimate, which takes the binding energy for the barrier. Its prefactor of 1e16 per second is assumed, and could be off by two or three powers of ten. Each 0.1 eV of error in the energy is about another, and r²SCAN+rVV10 mostly binds too strongly, so the true rate is probably higher, and may lie outside the range. A reaction may come first.", "150 °C": {"r²SCAN+rVV10": -3, "range_over_the_functionals": [-3, 3]}, "300 °C": {"r²SCAN+rVV10": 2, "range_over_the_functionals": [2, 6]}}, "in_r²SCAN+rVV10": {"geometry": {"about": "A bond here is a distance within 0.4 Å of the sum of two covalent radii, or 0.3 Å with H.", "binding": "1 of its O is bonded to 1 Ti of the surface. It donates 1 hydrogen bond.", "bonds_to_the_surface": {"adsorbate O (which had bonds to 1 C) to surface Ti (which had bonds to 5 O)": {"ang": [2.04], "bond_index_ICOBI": [0.42]}}, "hydrogen_bonds_ang": [{"adsorbate O–H···O": 1.46}], "height_of_its_lowest_O_over_the_outermost_O_ang": 0.79, "its_most_changed_bonds_free_and_adsorbed_ang": {"O–H": [[0.968, 1.046]], "C–O": [[1.356, 1.286], [1.203, 1.245]], "C–C": [[1.496, 1.49]]}, "largest_move_in_the_slab_but_for_H_ang": {"Ti": 0.18}, "shortest_distance_to_its_periodic_images_ang": 8.78}, "parts_of_the_energy_eV": {"straining_the_slab": 0.5, "straining_the_adsorbate": 0.33, "joining_the_two_in_those_shapes": -2.39}, "rVV10's_term_within_the_whole_eV": -0.27, "bader_charges_e": {"net_on_the_adsorbate's_atoms": 0.05, "at_its_closest_bonds_before_and_after": {"adsorbate O (which had bonds to 1 C)": [-1.23, -1.27], "surface Ti (which had bonds to 5 O)": [2.33, 2.39]}}, "dipole_of_the_free_adsorbate_debye": 1.77, "shift_of_the_vacuum_level_on_adsorption_eV": -0.85, "structure": {"about": "In Å, from the slab's nearest atom, with z along the outward normal.", "cell_ang": [[10.972, 0.0, 0.0], [3.312, 10.46, 0.0], [0.0, 0.0, 31.0]], "adsorbate": ["C 2.07 -2.81 3.14", "C 1.55 -2.14 1.91", "O 1.89 -2.58 0.80", "O 0.79 -1.12 2.09", "H 3.11 -2.52 3.26", "H 2.05 -3.89 3.00", "H 1.50 -2.51 4.02", "H 0.48 -0.67 1.20"], "nearest_atoms_of_the_slab": ["O 0.00 0.00 0.00", "Ti 1.87 -2.56 -1.25", "O 3.82 -2.66 -1.18", "O 1.39 -4.45 -1.18", "O 2.37 -0.67 -1.17", "O -0.07 -2.46 -1.17", "Ti -1.26 -0.83 -1.11", "Ti 1.17 0.96 -1.11", "O -2.40 -1.69 0.00", "O 3.78 -5.15 0.00", "O 2.34 1.78 0.00", "Ti 4.26 -0.82 -1.45", "Ti -0.51 -4.31 -1.45", "O -0.05 0.07 -2.55"]}}, "orbital_levels_from_the_vacuum_eV": {"about": "A thin slab's edges differ from a thick crystal's, and may be those of either face. An empty level within 1.2 eV of the vacuum is left out.", "r²SCAN+rVV10": {"clean_slab_over_the_whole_zone": {"highest_filled": -7.53, "lowest_empty": -5.3}, "free_adsorbate": {"highest_filled": -6.82}, "clean_slab_on_the_mesh": {"highest_filled": -7.59, "lowest_empty": -5.22}, "with_the_adsorbate_on_the_mesh": {"highest_filled": -6.74, "lowest_empty": -4.35, "shares_of_those_on_the_adsorbate": [0.0, 0.0]}}, "HSE06": {"clean_slab_over_the_whole_zone": {"highest_filled": -8.26, "lowest_empty": -4.88}, "free_adsorbate": {"highest_filled": -7.8}, "clean_slab_on_the_mesh": {"highest_filled": -8.33, "lowest_empty": -4.82}, "with_the_adsorbate_on_the_mesh": {"highest_filled": -7.49, "lowest_empty": -3.96, "shares_of_those_on_the_adsorbate": [0.0, 0.0]}}}, "runs_below": "They are those on the slab with its adsorbate, and any that ran out of memory. The references' had like inputs, and are left out with their warnings. The first steps were stopped after six on purpose, which the DFT code can call a failure.", "run_times": ["relaxations with a learned potential, and not DFT (134 atoms): 37 s on one shared H100.", "search for poses with the learned potential PET-MAD-S 1.6.0 and D3 (134 atoms): 1,563 s on 16 vCPUs (AMD EPYC).", "r²SCAN+rVV10 first steps from several poses in the DFT code, 4 runs (134 atoms): 508 to 950 s each on 8 vCPUs (AMD EPYC).", "r²SCAN+rVV10 relaxation, 6 runs (134 atoms): 569 to 1,178 s each on 8 vCPUs (AMD EPYC).", "r²SCAN+rVV10 single point, 2 runs (134 atoms): 455 to 525 s each on 16 vCPUs (AMD EPYC).", "rev-vdW-DF2 and RPBE single points, 2 runs (134 atoms): 151 to 203 s each on 8 vCPUs (AMD EPYC, Intel Xeon).", "HSE06 single point (134 atoms): 32 s on one H200.", "ωB97M-V single point, 2 runs (134 atoms): 73 to 74 s each on one H200.", "HSE06 single point (134 atoms): 30 s on one H100."]}